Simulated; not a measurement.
{"material": "amorphous Ga₀.₅Si₀.₅O₁.₅N₀.₁₇ on GaN", "family": "amorphous insulators on GaN and silicon carbide", "design": {"channel": "GaN", "host": "Si", "guest": "Ga", "share": 0.5, "nitrogen": 0.1}, "what": "one cell of amorphous Ga₀.₅Si₀.₅O₁.₅N₀.₁₇", "formula": "Ga23N7O70Si23", "method": "Quenched from the melt with the learned potential PET-MAD, which also gave the vibrations, and relaxed with its cell in r²SCAN (our DFT code). The gap with vibrations is from one snapshot, so its difference from the gap at rest is noisy. A gap is at Γ. It passes over one filled level for every 20 anions, and up to as many empty ones that are spread over fewer than ten atoms. The optical permittivity is from r²SCAN in VASP.", "check_against_measurements": {"summary": "Barriers for holes were compared with 18 photoemission values from three groups, mostly of simple oxides on GaN. A change of insulator within one group's values was 0.63 eV off, against 1.03 eV for predicting no change, but among the metal oxides alone it was hardly better than predicting no change. Barriers for electrons failed the same check (1.6 eV off, no better than no change), and oxynitrides, the interface's own dipole and the other properties are unchecked.", "properties": {"barrier for holes": {"bar": "missed, with an error in a change of 0.63 eV, where 0.5 was allowed and predicting no change gives 1.03", "least_change_taken_as_resolved": "0.65 eV"}}, "failed": {"barrier for electrons": "an error in a change of 1.63 eV, against a bar of 0.50 and 1.60 for predicting no change"}}, "known_limit": "Against 12 measured cases on GaN and SiC, ten of this method's conduction edges were within about 0.8 eV, as often high as low. MgO's was about 3 eV too low, and that of an oxide of Al and Ti 1.5 eV too high. So a change in the barrier for electrons between insulators was no better than predicting none.", "caveats": ["By our own rule, a cell is partly crystallised if its cations' strongest Bragg peak is over half a perfect crystal's. Glassy ones have 0.15 to 0.4 of it, and some lie between.", "The hybrid's gaps of these glasses can miss those of real films by about 2 eV either way. Silica's is 9.9 eV against a measured 8.9 (Afanas'ev and Stesmans, 2000), and MgO's barriers on GaN are 2.3 eV for holes and 0.1 for electrons, against a measured 1.2 and 2.8 (Supardan and colleagues, 2019)."], "quench_ps": 13.8, "partly_crystallised": false, "density_g_cm3": 3.316, "optical_permittivity_zz": 2.65, "gap_ev": {"r2scan": 3.507, "hse06": 4.669, "dielectric_dependent_pbe0": 6.688, "dielectric_dependent_pbe0_with_vibrations": 6.428}, "cations": {"Ga": {"anions_around": 4.13, "median_bond_angstrom": 1.858}, "Si": {"anions_around": 4.0, "median_bond_angstrom": 1.629}}, "largest_force_left_ev_angstrom": 0.014, "structure_from_learned_potential": {"lattice_angstrom": [[12.07, 0.0, 0.0], [0.0, 12.07, 0.0], [0.0, 0.0, 12.07]], "sites_fractional": [["Ga", 0.653, 0.5088, 0.4239], ["O", 0.8886, 0.8727, 0.8217], ["O", 0.5755, 0.6113, 0.3453], ["O", 0.7346, 0.2951, 0.5653], ["Si", 0.1274, 0.9554, 0.9921], ["Ga", 0.914, 0.5528, 0.2407], ["O", 0.5051, 0.3436, 0.9011], ["Si", 0.7764, 0.8499, 0.7524], ["Si", 0.8436, 0.9978, 0.5463], ["Si", 0.2132, 0.7289, 0.504], ["Si", 0.01, 0.9141, 0.7833], ["O", 0.8764, 0.4021, 0.7297], ["O", 0.1215, 0.4355, 0.9716], ["O", 0.8937, 0.8977, 0.4636], ["O", 0.1526, 0.6742, 0.612], ["Ga", 0.4784, 0.7779, 0.7769], ["Si", 0.2854, 0.8638, 0.1804], ["O", 0.0156, 0.6859, 0.7746], ["Ga", 0.0548, 0.9312, 0.5034], ["Si", 0.429, 0.0393, 0.7959], ["N", 0.154, 0.0988, 0.9502], ["Si", 0.6901, 0.4701, 0.1118], ["O", 0.0209, 0.0427, 0.7688], ["O", 0.2738, 0.7286, 0.1897], ["O", 0.7426, 0.0266, 0.9626], ["O", 0.6827, 0.454, 0.9788], ["O", 0.2975, 0.4802, 0.8297], ["O", 0.7871, 0.4917, 0.3542], ["O", 0.9972, 0.2495, 0.777], ["O", 0.5718, 0.4545, 0.1667], ["O", 0.3266, 0.2166, 0.4946], ["O", 0.7839, 0.8157, 0.0446], ["O", 0.0178, 0.9895, 0.0653], ["Si", 0.0293, 0.7144, 0.6432], ["O", 0.5069, 0.7057, 0.0926], ["O", 0.0105, 0.2401, 0.1628], ["O", 0.372, 0.0154, 0.3976], ["N", 0.5183, 0.7277, 0.6374], ["O", 0.7841, 0.9459, 0.6554], ["Ga", 0.387, 0.3435, 0.8144], ["Si", 0.4548, 0.8144, 0.5448], ["O", 0.2268, 0.1284, 0.2698], ["O", 0.1552, 0.0396, 0.4596], ["Si", 0.6325, 0.3795, 0.8769], ["Ga", 0.6633, 0.1211, 0.8813], ["Ga", 0.8077, 0.3495, 0.3116], ["O", 0.4132, 0.9075, 0.8096], ["Ga", 0.7354, 0.4151, 0.6539], ["Ga", 0.2195, 0.6076, 0.2818], ["Si", 0.5343, 0.8282, 0.1416], ["O", 0.3206, 0.7988, 0.5466], ["O", 0.1729, 0.3526, 0.2616], ["O", 0.4961, 0.9358, 0.583], ["O", 0.0162, 0.3202, 0.5686], ["O", 0.2225, 0.9175, 0.2837], ["Ga", 0.9154, 0.3466, 0.0919], ["O", 0.4381, 0.6581, 0.8575], ["O", 0.2214, 0.6836, 0.8384], ["Si", 0.0555, 0.2962, 0.2834], ["Ga", 0.4557, 0.2784, 0.4327], ["O", 0.2296, 0.9054, 0.0639], ["O", 0.033, 0.8571, 0.6555], ["O", 0.3769, 0.3133, 0.6706], ["O", 0.8751, 0.7005, 0.2865], ["Ga", 0.4711, 0.45, 0.2764], ["Ga", 0.7594, 0.7366, 0.1711], ["O", 0.3524, 0.5348, 0.2339], ["Ga", 0.0239, 0.1384, 0.046], ["Ga", 0.8619, 0.2766, 0.8444], ["N", 0.1007, 0.8685, 0.8814], ["O", 0.939, 0.6807, 0.551], ["O", 0.9561, 0.393, 0.2901], ["O", 0.6416, 0.4493, 0.7642], ["Si", 0.0024, 0.3585, 0.6924], ["O", 0.1018, 0.4302, 0.7491], ["Si", 0.2754, 0.1781, 0.9594], ["O", 0.7067, 0.7409, 0.4574], ["Si", 0.7029, 0.8981, 0.9778], ["Ga", 0.4741, 0.0519, 0.4969], ["N", 0.6363, 0.8066, 0.2415], ["Si", 0.3125, 0.2043, 0.6267], ["O", 0.2988, 0.5807, 0.0135], ["O", 0.372, 0.1024, 0.9031], ["O", 0.7562, 0.5831, 0.1467], ["Ga", 0.1205, 0.1533, 0.7947], ["O", 0.0868, 0.579, 0.2168], ["Ga", 0.3836, 0.6345, 0.1227], ["Ga", 0.6608, 0.681, 0.6083], ["O", 0.7729, 0.3627, 0.1542], ["Ga", 0.085, 0.5503, 0.0636], ["N", 0.2408, 0.2768, 0.8588], ["Ga", 0.067, 0.1793, 0.5206], ["O", 0.0315, 0.2098, 0.3782], ["O", 0.4961, 0.7966, 0.4178], ["O", 0.9246, 0.2434, 0.9807], ["O", 0.0619, 0.6786, 0.9934], ["Si", 0.3198, 0.6077, 0.885], ["O", 0.9661, 0.0588, 0.5576], ["O", 0.9431, 0.4931, 0.0934], ["Si", 0.0994, 0.7251, 0.8767], ["O", 0.7688, 0.7306, 0.6971], ["O", 0.5831, 0.9018, 0.0401], ["O", 0.5562, 0.0778, 0.7926], ["O", 0.6768, 0.8577, 0.8462], ["Si", 0.2475, 0.0303, 0.3557], ["O", 0.5305, 0.4161, 0.4169], ["O", 0.4106, 0.3062, 0.2873], ["O", 0.6978, 0.5372, 0.5664], ["Ga", 0.2849, 0.2559, 0.2209], ["O", 0.4185, 0.8871, 0.1793], ["O", 0.3064, 0.233, 0.0736], ["Ga", 0.8637, 0.7463, 0.4362], ["O", 0.1768, 0.1824, 0.6475], ["O", 0.2474, 0.6298, 0.4231], ["O", 0.118, 0.8072, 0.4498], ["Si", 0.1797, 0.4068, 0.8575], ["O", 0.3672, 0.0928, 0.6842], ["Si", 0.6034, 0.7416, 0.3612], ["Si", 0.6938, 0.1999, 0.4794], ["N", 0.7137, 0.2618, 0.8631], ["O", 0.7326, 0.235, 0.3552], ["N", 0.5562, 0.1763, 0.4833], ["O", 0.7553, 0.0806, 0.4968]]}, "structure_after_r2scan": {"lattice_angstrom": [[11.792, -0.099, -0.128], [-0.099, 12.129, 0.011], [-0.128, 0.011, 12.143]], "sites_fractional": [["Ga", 0.6561, 0.5112, 0.4209], ["O", 0.8876, 0.8709, 0.8262], ["O", 0.5814, 0.6117, 0.3372], ["O", 0.7409, 0.2964, 0.5669], ["Si", 0.1249, 0.9571, 0.9956], ["Ga", 0.9137, 0.5523, 0.2422], ["O", 0.5038, 0.3434, 0.9069], ["Si", 0.7727, 0.849, 0.7553], ["Si", 0.84, 0.9976, 0.5501], ["Si", 0.2092, 0.7328, 0.5052], ["Si", 0.0106, 0.9141, 0.7864], ["O", 0.8764, 0.4048, 0.7279], ["O", 0.1184, 0.4419, 0.9674], ["O", 0.8888, 0.8988, 0.4677], ["O", 0.1552, 0.6786, 0.6161], ["Ga", 0.483, 0.7783, 0.7737], ["Si", 0.2867, 0.8646, 0.1853], ["O", 0.0178, 0.6867, 0.7789], ["Ga", 0.0521, 0.9327, 0.5071], ["Si", 0.4283, 0.0372, 0.7821], ["N", 0.1502, 0.1001, 0.9536], ["Si", 0.6874, 0.4722, 0.1097], ["O", 0.017, 0.0425, 0.7717], ["O", 0.2762, 0.7293, 0.1886], ["O", 0.7503, 0.0247, 0.9593], ["O", 0.689, 0.4536, 0.9775], ["O", 0.3007, 0.483, 0.83], ["O", 0.7937, 0.4916, 0.3555], ["O", 0.9957, 0.25, 0.7719], ["O", 0.5614, 0.4632, 0.1541], ["O", 0.3158, 0.2324, 0.4905], ["O", 0.7832, 0.8135, 0.0459], ["O", 0.0105, 0.9881, 0.0624], ["Si", 0.0298, 0.716, 0.6487], ["O", 0.5095, 0.7148, 0.094], ["O", 0.9934, 0.2287, 0.1666], ["O", 0.3736, 0.0261, 0.4057], ["N", 0.5138, 0.7227, 0.6351], ["O", 0.7819, 0.9443, 0.6586], ["Ga", 0.3852, 0.3452, 0.8159], ["Si", 0.4565, 0.8121, 0.5411], ["O", 0.2256, 0.1177, 0.2628], ["O", 0.1544, 0.0382, 0.4589], ["Si", 0.6326, 0.3785, 0.8776], ["Ga", 0.667, 0.1201, 0.8819], ["Ga", 0.8085, 0.3486, 0.3154], ["O", 0.4097, 0.9065, 0.7944], ["Ga", 0.7308, 0.4157, 0.6535], ["Ga", 0.2206, 0.6132, 0.2827], ["Si", 0.538, 0.8358, 0.1452], ["O", 0.3182, 0.8089, 0.5431], ["O", 0.1732, 0.3406, 0.2411], ["O", 0.5142, 0.9285, 0.577], ["O", 0.0157, 0.3194, 0.5661], ["O", 0.2264, 0.9099, 0.2926], ["Ga", 0.9061, 0.3419, 0.0945], ["O", 0.4483, 0.6612, 0.8597], ["O", 0.2277, 0.686, 0.8463], ["Si", 0.0548, 0.289, 0.2787], ["Ga", 0.4533, 0.2764, 0.4274], ["O", 0.2275, 0.9105, 0.0721], ["O", 0.0332, 0.858, 0.6602], ["O", 0.3819, 0.3078, 0.6756], ["O", 0.8771, 0.7008, 0.2904], ["Ga", 0.4695, 0.4449, 0.27], ["Ga", 0.7603, 0.7375, 0.1745], ["O", 0.3518, 0.5375, 0.2389], ["Ga", 0.0171, 0.1369, 0.045], ["Ga", 0.863, 0.2829, 0.8416], ["N", 0.1049, 0.8699, 0.8844], ["O", 0.9348, 0.6797, 0.5579], ["O", 0.9593, 0.388, 0.2895], ["O", 0.6377, 0.4467, 0.764], ["Si", 0.0017, 0.3591, 0.6882], ["O", 0.1038, 0.4317, 0.7451], ["Si", 0.2762, 0.1761, 0.9539], ["O", 0.7069, 0.7398, 0.4606], ["Si", 0.7041, 0.8981, 0.9786], ["Ga", 0.474, 0.0537, 0.5147], ["N", 0.6413, 0.8119, 0.2461], ["Si", 0.3133, 0.2064, 0.6199], ["O", 0.3108, 0.5756, 0.0148], ["O", 0.361, 0.103, 0.8784], ["O", 0.7565, 0.5843, 0.1486], ["Ga", 0.1183, 0.1547, 0.7951], ["O", 0.0842, 0.5794, 0.2174], ["Ga", 0.3901, 0.634, 0.1274], ["Ga", 0.6592, 0.6787, 0.6074], ["O", 0.7639, 0.3634, 0.159], ["Ga", 0.0794, 0.5495, 0.0637], ["N", 0.237, 0.2806, 0.8616], ["Ga", 0.0673, 0.1799, 0.5211], ["O", 0.0379, 0.2077, 0.3782], ["O", 0.491, 0.7873, 0.4147], ["O", 0.926, 0.2482, 0.9776], ["O", 0.0658, 0.6804, 0.9977], ["Si", 0.3285, 0.6083, 0.8884], ["O", 0.966, 0.0599, 0.5611], ["O", 0.9384, 0.4878, 0.0948], ["Si", 0.1037, 0.727, 0.8817], ["O", 0.7647, 0.7294, 0.7031], ["O", 0.5857, 0.9101, 0.0439], ["O", 0.5585, 0.0758, 0.7898], ["O", 0.6705, 0.8564, 0.8476], ["Si", 0.2474, 0.0278, 0.3575], ["O", 0.5338, 0.4143, 0.409], ["O", 0.4124, 0.3002, 0.2804], ["O", 0.6954, 0.5364, 0.5656], ["Ga", 0.287, 0.243, 0.2104], ["O", 0.4219, 0.8934, 0.1844], ["O", 0.3251, 0.2189, 0.068], ["Ga", 0.867, 0.7463, 0.4386], ["O", 0.1783, 0.1784, 0.6489], ["O", 0.242, 0.635, 0.4248], ["O", 0.1066, 0.806, 0.4535], ["Si", 0.1789, 0.4108, 0.8573], ["O", 0.3779, 0.0893, 0.6601], ["Si", 0.6042, 0.7414, 0.3608], ["Si", 0.6928, 0.2016, 0.4832], ["N", 0.7127, 0.262, 0.8624], ["O", 0.7303, 0.235, 0.359], ["N", 0.5526, 0.1806, 0.4908], ["O", 0.7508, 0.0816, 0.5024]]}, "run_times": ["r²SCAN and HSE06 on the channel's crystal in our DFT code (4 atoms): 11 s on 16 vCPUs (Intel Xeon).", "melt, quench and vibrations of the glass with PET-MAD, 6 runs (123 atoms): 1,172 to 3,433 s each on 4 vCPUs (AMD EPYC, Intel Xeon).", "r²SCAN relaxation of the glass in our DFT code, 6 runs (123 atoms): 211 to 495 s each on 16 vCPUs (AMD EPYC, Intel Xeon).", "levels of the glass in our DFT code, once with HSE06 and twice with dielectric-dependent PBE0, 6 runs (123 atoms): 395 to 811 s each on 16 vCPUs (AMD EPYC, Intel Xeon).", "melt and quench of the insulator on the channel with PET-MAD, 10 runs (305 atoms): 1,363 to 1,988 s each on 16 vCPUs (AMD EPYC).", "r²SCAN relaxation of the stack in our DFT code, 10 runs (395 atoms): 344 to 1,067 s each on 16 vCPUs (Intel Xeon)."]}